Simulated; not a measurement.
{"formula": "Pu2Rh3As", "space_group": "R-3m", "property": "orbital make-up of the electronic states", "method": {"name": "r²SCAN, with Löwdin's projections of the states", "program": "our DFT code", "known_error": "In our tests on 61 crystals, our DFT code and VASP agreed within 0.05 eV on a centre and 1 point on a share nine times in ten, but another choice of orbitals often changes a share by 10 to 60% of itself, and typically moves a centre by 0.1 eV, or by 0.3 for an early metal's d and 0.7 for a metal's p."}, "notes": ["Our DFT code projects the states on free atoms' orbitals, made orthogonal by Löwdin's method, and our own script averages over energy, so counts and shares are approximate.", "A shell's centre is the mean energy of the middle 80% of its filled states, over all its element's atoms, and its marks are the means around their 10% and 90% points. Its count includes its share of the bonds, so a formally empty shell has one too.", "Energies are from the Fermi level, and states are counted down to −12 eV, or −17 for Pu 6d, As 4s and As 4p. A shell may have gaps between its marks, so its centre is a mean and needn't be a level. Weight in a distant band can pull a mark far out, and the centre too.", "In reality the 5f states of Pu are much changed by spin–orbit coupling and by correlation, which are left out, so their figures are only a rough guide.", "Densities of states are of both spins, and are converged to about 5%, except beside narrow peaks and in dips. Those at the Fermi level are averaged over about 0.1 eV, so beside a steep edge they take in its tail.", "The rest of the states lies in shells that aren't named, such as most elements' outer s, or in no orbital, as between the atoms. Most metals' empty p shells aren't projected on, so their neighbours' counts and shares take in part of that weight.", "The d shell of Pu is wide enough to take in part of the neighbours' states, so its weight in the filled states and at the Fermi level can be too high.", "The remaining notes are on the crystal's structure and ground state.", "A partly filled 5f shell has several states in r²SCAN, and a calculation can end in one that is up to 0.1 eV per atom above the lowest, with another gap and another ranking of the magnetic orders. In our tests, r²SCAN's volumes for metals with moments on plutonium ran from 6% too small to 10% too large.", "The ground state's moments on plutonium are the spins alone, without the orbital moments that spin–orbit coupling brings. The real moments on plutonium, and their order, may be quite different, and in many such metals they vanish.", "DFT can miss strong correlation in the 5f bands of plutonium, so the real states at the Fermi level may be quite different.", "r²SCAN can give a metal moments that are too large, or that the real one lacks, and can choose the wrong order."], "caution": "The crystal's structure or ground state is in some doubt; see the notes after the results.", "structure": {"cell": {"a": 5.597, "c": 11.702}, "sites": [["Pu", "6c", 0, 0, 0.3803], ["Rh", "9d", 0.5, 0, 0.5], ["As", "3a", 0, 0, 0]], "relaxed_in": "r²SCAN", "starting_structure": "a calculated one from the Alexandria database"}, "values": {"filled_shells": {"Pu 6d": {"electrons_per_atom": 2.3, "centre_eV": -3.08, "lower_mark_eV": -6.8, "upper_mark_eV": -0.7}, "Pu 5f": {"electrons_per_atom": 5.3, "centre_eV": -1.28, "lower_mark_eV": -2.6, "upper_mark_eV": -0.4}, "Rh 4d": {"electrons_per_atom": 8.2, "centre_eV": -2.84, "lower_mark_eV": -4.8, "upper_mark_eV": -1.2}, "As 4s": {"electrons_per_atom": 1.4, "centre_eV": -12.49, "lower_mark_eV": -12.9, "upper_mark_eV": -9.0}, "As 4p": {"electrons_per_atom": 3.3, "centre_eV": -4.83, "lower_mark_eV": -6.5, "upper_mark_eV": -1.6}}, "states_at_the_fermi_level_per_eV_per_atom": 0.86, "mean_states_per_eV_per_atom_in_ranges_from_the_fermi_level": {"−1.5 to 0 eV": 1.34, "−0.3 to 0 eV": 0.67, "0 to 0.3 eV": 1.22, "0 to 1.5 eV": 0.96}, "shares_at_the_fermi_level_percent": {"Pu 5f": 56, "Pu 6d": 17, "Rh 4d": 17, "As 4p": 2, "As 4s": 1, "the rest": 6}, "states_at_the_fermi_level_per_eV_per_atom_of_its_element": {"Pu 6d": 0.44, "Pu 5f": 1.45, "Rh 4d": 0.29, "As 4s": 0.053, "As 4p": 0.12}}, "ground_state": {"method": "r²SCAN", "program": "our DFT code", "energy_above_hull_meV_per_atom": 15, "magnetic_order": "antiferromagnetic"}, "notes_on_the_results": {"notes": ["Within 1.5 eV of the Fermi level the density of states, per eV and atom and averaged over about 0.1 eV, is highest (2.07) at −1.05 eV. Within 1.5 eV of the Fermi level it is lowest (0.50) at +1.00 eV.", "The remaining notes are on the crystal's structure and ground state.", "In its magnetic order, a distortion strains the crystal by up to 0.6% and shifts atoms by up to 0.02 Å, which is averaged out in the structure that is given."]}, "run_times": {"this_property": ["Our DFT code, r²SCAN single point with density of states (12 atoms, 245 k-points, 1,404-point k-mesh for the density of states, spin-polarised): 4.5 min on 16 vCPUs (Intel Xeon)."]}}